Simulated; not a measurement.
{"film": "amorphous InGaZnO₄ (cooled at 270 K/ps)", "defect": "one H in an oxygen vacancy", "series": "Single H atoms in oxygen vacancies in amorphous InGaZnO₄ (cooled at 270 K/ps), from site to site", "method": "Plane-wave PAW DFT in our DFT code, at the one k-point (¼, ¼, ¼) and at the film's own fixed lattice. r²SCAN found the structures, with the middle of a smooth cutoff at 330 eV in the searches and then at 540 eV. HSE06, DD-PBE0 and HISS are single points at those structures, at 510 eV. DD-PBE0 has 1/ε∞ = 0.279 of exact exchange, by the film's calculated ε∞, and HISS is a double range-separated hybrid. An even number of electrons was relaxed without spin, and then tested for a lower magnetic state in r²SCAN, but in the hybrids only at saddles with a narrow gap. \"HSE06, relaxed\" is no single point, but has each structure converged again in HSE06. At each charge DFT relaxed starting structures about the site, and for a full shell that stayed there a learned potential proposed more. The lowest form at the site was taken, which needn't be the lowest in the cell. Where hops were searched, it then settled, step by step, into any lower minimum that it reaches with its electrons kept, either over less than 0.2 eV or, if that minimum is no hop away, by a way no higher than its lowest hop. Values are for the settled form unless they say otherwise. Only forms with the H on metal were searched, and a hydroxyl beside trapped electrons may lie lower. Further electrons count as the defect's if a metal within 4.2 Å of the H has a good share of them, so their trap may be a new bond beside it. Some starts at −1 moved metals or an O by 1 to 3 Å to make room for one, and how fast such a form arises is unknown. The learned potential followed up only the first round of those starts, and only where that gave a new or lower form. A formation energy has the Fermi level at the conduction edge, counts O from ½O₂ and H from ½H₂ at rest, and has Kumagai and Oba's correction for a charge's images. A level (q/q′) is the Fermi level at which those charges tie. Levels are counted from the same method's conduction edge in the perfect cell, with its atoms at rest, so a negative one is in the gap and a positive one in the band. That edge is at Γ, from a 2×2×2 mesh. Electrons that spread over more than a quarter of the atoms are the band's, and give no value. Atoms' shares and charges, lengths and harmonic wavenumbers are r²SCAN's. A free energy adds the ideal gas and three modes for each atom that comes or goes, and no other change in the film's vibrations or edges. To see whether the glass itself had relaxed, each full shell's form was undone, with any missing O put back in the best of up to 25 holes. A form one hop away wasn't, and may include such a gain. It's the end of one of the lowest few hops, and others may end lower. In, Ga and Zn count as bonded to O within 2.65, 2.35 and 2.5 Å, and to H within 2.45, 2.2 and 2.25. A bond to O is broken or made if it passes that by 0.15 Å on both sides. Coordinates are in Å from the O, the vacant site, the H or the middle of two H.", "film's_making": "The film is modelled by 8 cubic, periodic and stoichiometric cells of 168 atoms, with no surface and no hydrogen of their own. A learned potential cooled each from a melt, at 270 K/ps from 1,900 to 700 K, at no pressure. r²SCAN relaxed the cells to zero pressure, though a cube keeps a shear stress of about 1 GPa, and aged them: it put a vacancy (neutral, and +2) or a proton at each O, or a hydride beside each metal atom, relaxed, undid that and relaxed again, and kept any form that was over 0.04 eV lower with no O–O or metal–metal bond. A wider search can still find lower ones. A sputtered or ALD film isn't made so, and its structure may differ.", "known_errors": "At 34 sites r²SCAN's search was repeated with twice the effort and another seed. Of their 60 forms, 49 kept their energy within 0.05 eV. Seven came out lower, by up to 0.4 eV (about 30% of r²SCAN's gap), and four higher, by up to 0.75. Forms in five compositions were relaxed again in cells eight times as large, in r²SCAN at the lower cutoff and with no new search. Some bare vacancies then gave their electrons to the band, and fell by 0.4 to 1.5 eV (30% of r²SCAN's gap or more), so the small cell can hold forms that a film wouldn't. They were all three neutral ones whose filled level lay within 0.3 eV of the conduction edge, three of 13 from there to 0.7, and seven of nine at +1 within 0.6, but none of 13 deeper forms. With electrons kept at the defect, 39 levels moved by 0.05 eV (root mean square; 4% of that gap), and 81 formation energies by 0.06, but 20 others, in which more than five atoms move over 0.5 Å, by 0.18 (15%). At the same structures, 16 r²SCAN levels differed in VASP by 0.04 eV, and 40 formation energies by 0.07 (root mean squares; 3 and 5% of the gap). From each method's conduction edge, 29 levels lay on average 0.57 eV higher in r²SCAN than in the RPA with G₀W₀'s edge, and 0.40 higher in HSE06 (19 and 14% of G₀W₀'s gap). DD-PBE0's and HISS's differed from the RPA's by 2 and 5% of it (root mean squares), though their gaps are 17% wider. Those tests were made before starts that rearrange the film were added at −1. With about twice the starts, that form's energy then stayed within 0.05 eV at 11 of 16 sites, fell at two, by up to 0.7 eV (about half of r²SCAN's gap), and rose at three, by up to 0.5. In cells eight times as large, 20 forms with two electrons trapped beside one H were relaxed again too. Five of the nine whose filled level lay over r²SCAN's conduction edge or within 0.3 eV of it gave them to the band, but none of 11 deeper ones. With their electrons kept, their levels moved by 0.05 eV (root mean square; 3% of r²SCAN's gap). ", "lab_check": "We found no measured thermodynamic level or formation energy of this defect in an amorphous film, so those and their trends with composition are unchecked. In crystalline ZnO, r²SCAN makes H on an O site a shallow donor, as is observed. Five of hydrogen's harmonic wavenumbers in crystalline ZnO and In₂O₃ were 5.3% from measured ones in r²SCAN (root mean square, with the stretches' anharmonicity taken out), which just misses our bar of 5%. This defect's two were 8% low and 5% high. HSE06's gap of amorphous InGaZnO₄ is 21% under measured ones, and DD-PBE0's and HISS's are 8 to 9% over.", "cell": {"atoms": "In24 Ga24 Zn24 O96", "side_Å": 12.91, "film's_density_g/cm³": 5.75}, "site": "cell 6, site 100 (In2GaZn), an O that was chosen at random, apart from its cell's others", "that_O_in_the_perfect_film": {"its_metals_(and_how_many_O_each_has)": "Ga at 1.83 Å (4 O), Zn at 2.03 Å (5 O), In at 2.20 Å (5 O), In at 2.27 Å (6 O)", "Bader_charge_e": -1.3, "electron's_potential_energy_over_the_mean_at_O_eV": -0.07, "atoms_within_3.5_Å_xyz": "O 0.00 0.00 0.00; Ga 1.07 1.46 0.24; Zn -1.33 0.25 1.51; In -0.57 -0.55 -2.05; In 0.93 -1.86 0.92; O -0.05 2.00 1.72; O -1.00 -1.76 1.76; O -0.07 -2.43 -1.24; O 1.54 -0.30 -2.27; O 0.85 2.69 -1.13; O 2.76 1.11 0.77; O -1.81 2.53 -0.51; O 1.57 -0.67 2.66; O -2.60 -0.91 -1.78; Ga -0.77 2.63 -2.04; O -0.93 1.19 -3.13"}, "cell's_gap_eV": {"r²SCAN": 1.33, "HSE06": 2.44, "DD-PBE0": 3.42, "HISS": 3.37, "HSE06, relaxed": 2.51}, "calculated_static_permittivity_in_the_correction": 12.3, "charges": [{"charge": "+1", "starting_structures": "27", "hydrogen_is": "H on metal", "hydrogen": [{"nearest_O_Å": 2.549, "its_metals": "Ga at 1.59 Å (3 O), In at 2.36 Å (4 O)", "Bader_charge_e": -0.44}], "from_the_chosen_site_Å": 0.31, "film's_change": {"furthest_move": "Ga by 1.00 Å", "move_over_0.5_Å": "1 Ga and 1 In", "bonds_broken": "1 In–O and 1 Ga–O", "bonds_made": "1 In–O and 1 Ga–O"}, "atoms_within_3.5_Å_xyz": "H 0.00 0.00 0.00; Ga 1.13 0.95 -0.59; In 0.84 -1.89 1.14; Zn -1.62 0.34 1.70; O -1.17 -1.61 1.59; O 1.32 -0.07 -2.22; O -0.48 1.90 1.74; O -0.40 -2.26 -1.54; O 2.57 1.02 0.55; O 0.62 2.60 -1.30; In -1.06 -0.72 -2.70; O 1.35 -0.59 2.73; O 2.20 -2.43 -0.37; O -2.08 2.53 -0.59; Zn 1.47 -2.12 -2.20; Ga -1.05 2.59 -2.10", "H's_wavenumbers_cm⁻¹": [1792, 777, 576], "formation_energy_eV": {"r²SCAN": 2.86, "HSE06": 2.85, "DD-PBE0": 3.28, "HISS": 3.38, "HSE06, relaxed": 2.9}, "of_which_the_images'_correction_in_r²SCAN_eV": 0.11, "to_add_for_a_free_energy_eV": {"note": "Those two gases can't be in equilibrium together. In H₂, water sets a far lower potential for O, which wasn't calculated."}}, {"charge": "0", "starting_structures": "10, of which 6 gave electrons to the conduction band", "hydrogen_is": "H on metal", "hydrogen": [{"nearest_O_Å": 2.575, "its_metals": "Ga at 1.58 Å (3 O)", "Bader_charge_e": -0.43}], "trapped_electrons": {"of_the_highest_filled_level": "In with 3 O has 38% (and gains 0.61 e)"}, "from_the_chosen_site_Å": 0.14, "film's_change": {"furthest_move": "O by 1.87 Å", "move_over_0.5_Å": "3 O, 1 Ga and 2 In", "bonds_broken": "3 In–O and 1 Ga–O", "bonds_made": "2 In–O and 2 Ga–O"}, "trapped_electrons'_Kohn–Sham_level_eV": {"r²SCAN": -0.57, "HSE06": -1.17, "DD-PBE0": -2.06, "HISS": -1.76, "HSE06, relaxed": -1.15}, "formation_energy_eV": {"r²SCAN": 4.17, "HSE06": 4.03, "DD-PBE0": 4.06, "HISS": 4.27, "HSE06, relaxed": 4.02}}, {"charge": "−1", "starting_structures": "114, of which 69 gave electrons to the conduction band, 3 went to another place or bonding and 4 trapped their charge elsewhere in the film", "hydrogen_is": "H on metal", "hydrogen": [{"nearest_O_Å": 2.557, "its_metals": "Ga at 1.58 Å (3 O), Zn at 2.19 Å (4 O)", "Bader_charge_e": -0.44}], "trapped_electrons": {"of_the_highest_filled_level": "In with 3 O has 35% (and gains 1.00 e)"}, "from_the_chosen_site_Å": 0.3, "film's_change": {"furthest_move": "O by 1.88 Å", "move_over_0.5_Å": "3 O, 1 Ga and 2 In", "bonds_broken": "3 In–O and 1 Ga–O", "bonds_made": "2 In–O and 2 Ga–O"}, "atoms_within_3.5_Å_xyz": "H 0.00 0.00 0.00; Ga 1.38 0.67 -0.36; Zn -1.15 0.07 1.86; O -0.06 1.64 1.96; O 1.62 -0.35 -2.00; In -0.60 -0.94 -2.54; O -0.73 -1.84 1.95; O 1.01 2.35 -1.11; In 1.33 -2.23 1.33; O -1.70 2.35 -0.41; O -0.10 -2.59 -1.44; O 2.83 0.79 0.77; Ga -0.65 2.35 -1.93; O -2.46 -1.03 -1.65; O -0.81 0.99 -3.13", "H's_wavenumbers_cm⁻¹": [1789, 815, 607], "trapped_electrons'_Kohn–Sham_level_eV": {"r²SCAN": 0.03, "HSE06": -0.45, "DD-PBE0": -1.27, "HISS": -0.83}, "formation_energy_eV": {"r²SCAN": 4.35, "HSE06": 3.99, "DD-PBE0": 3.63, "HISS": 3.96}, "of_which_the_images'_correction_in_r²SCAN_eV": 0.1, "to_add_for_a_free_energy_eV": {"note": "Those two gases can't be in equilibrium together. In H₂, water sets a far lower potential for O, which wasn't calculated."}}], "level_(+1/−1)_from_the_conduction_edge_eV": {"r²SCAN": 0.75, "HSE06": 0.57, "DD-PBE0": 0.17, "HISS": 0.29}, "stable_charge_at_the_conduction_edge,_before_any_hop": {"r²SCAN": "+1", "HSE06": "+1", "DD-PBE0": "+1", "HISS": "+1"}, "those_methods_agree_on_it": true, "formation_energy_of_this_site's_vacancy_with_no_H,_before_any_settling_elsewhere,_by_charge_eV": {"+2": {"r²SCAN": 2.76, "HSE06": 2.82, "DD-PBE0": 3.67, "HISS": 3.75, "HSE06, relaxed": 2.89}, "0": {"r²SCAN": 3.68, "HSE06": 3.51, "DD-PBE0": 3.6, "HISS": 4.03, "HSE06, relaxed": 3.5}}, "energy_of_filling_it_from_H₂,_for_each_H,_with_electrons_at_the_conduction_edge_eV": {"from charge 0 to +1": {"r²SCAN": -0.82, "HSE06": -0.66, "DD-PBE0": -0.32, "HISS": -0.64, "HSE06, relaxed": -0.61}, "from charge +2 to +1": {"r²SCAN": 0.1, "HSE06": 0.02, "DD-PBE0": -0.39, "HISS": -0.37, "HSE06, relaxed": 0.0}}, "notes": ["At charge 0, in r²SCAN, the highest filled level lies over the conduction edge or within 0.6 eV of it, so in a larger cell the band may take its electrons.", "At charge −1, in r²SCAN, the highest filled level lies over the conduction edge or within 0.3 eV of it, so in a larger cell the band may take its electrons.", "At charge −1, relaxing in HSE06 led to another structure, with a move of 0.8 Å, so that has no value."], "note_on_the_runs": "A run of rough relaxations has up to four, with the time of all and the steps of the longest.", "run_times": ["rough r²SCAN relaxations of a search, in our DFT code, 20 runs (168 atoms): 38 to 657 s each on 8 vCPUs (AMD EPYC).", "relaxations with a learned potential, and not DFT, 2 runs (168 atoms): 6 to 8 s each on one shared H100.", "rough r²SCAN relaxations of a search, in our DFT code, 60 runs (168 atoms): 139 to 2,724 s each on 4 vCPUs (AMD EPYC, AMD EPYC 9755, Intel Xeon).", "r²SCAN relaxation and single point, in our DFT code, 6 runs (168 atoms): 172 to 482 s each on 8 vCPUs (AMD EPYC, AMD EPYC 9755, Intel Xeon).", "single points in HSE06, DD-PBE0, HISS, with the search for lower states, in our DFT code, 3 runs (168 atoms): 43 to 78 s each on one H100.", "HSE06 relaxation and single point, in our DFT code, 4 runs (168 atoms): 23 to 42 s each on one H100.", "single points in HSE06, DD-PBE0, HISS, with the search for lower states, in our DFT code, 2 runs (168 atoms): 44 to 51 s each on one H200.", "r²SCAN force constants by finite differences, in our DFT code, 3 runs (168 atoms): 182 to 320 s each on 8 vCPUs (AMD EPYC, AMD EPYC 9755).", "the molecule O₂ in each method, in our DFT code (2 atoms): 69 s on one H200.", "the molecule H₂ in each method, in our DFT code (2 atoms): 52 s on one H200.", "HSE06 relaxation and single point, in our DFT code (168 atoms): 21 s on one H200.", "single points in r²SCAN, HSE06, DD-PBE0, HISS, with the search for lower states, in our DFT code (168 atoms): 133 s on one H200.", "single points in HSE06, with the search for lower states, in our DFT code (168 atoms): 43 s on one H200."]}